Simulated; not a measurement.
{"formula": "Li2ZnSiO4", "space_group": "P2_1/c", "property": "effective masses", "method": {"name": "r²SCAN without spin–orbit coupling or phonons, as the bare bands' conductivity masses, averaged over each edge's carriers at 300 K", "program": "The DFT code and BoltzTraP2 26.3.1", "known_error": "We have no test on bands as narrow as its holes', whose masses depend strongly on the functional, and whose real carriers often hop as small polarons, while in our tests the electrons' masses of 12 semiconductors were 8% off HSE06's."}, "notes": ["A carrier's mass is the harmonic mean over directions.", "The distance to the next band is the least at one k-point, among the states within 0.1 eV of the edge.", "The remaining notes are on the crystal's structure and ground state.", "A real form can lie above another if it is made at high pressure or temperature. DFT can also misrank two forms, as r²SCAN puts rutile above anatase, and hcp Co above bcc.", "The gap in r²SCAN is typically 20 to 30% too narrow, by our tests."], "caution": "The crystal's structure or ground state is in some doubt; see the notes after the results.", "structure": {"cell": {"a": 5.023, "b": 10.603, "c": 7.97, "beta": 128.45}, "sites": [["Li", "4e", 0.0388, 0.0761, 0.2405], ["Li", "4e", 0.1843, 0.1634, 0.9944], ["Zn", "4e", 0.3099, 0.665, 0.0003], ["Si", "4e", 0.4345, 0.0874, 0.7471], ["O", "4e", 0.1075, 0.0893, 0.7466], ["O", "4e", 0.2443, 0.6604, 0.5388], ["O", "4e", 0.3252, 0.16, 0.5309], ["O", "4e", 0.4489, 0.0574, 0.2453]], "relaxed_in": "r²SCAN", "starting_structure": "a calculated one from the Materials Project"}, "values": {"electron_mass_mₑ": 0.48, "electron_masses_by_direction_mₑ": {"along b": 0.46, "normal to the bc plane": 0.48, "along c": 0.52}, "electron_density_of_states_mass_mₑ": 0.48, "effective_density_of_conduction_states_at_300_K_per_cm3": 8.3e+18, "conduction_bottom_at": "Γ", "distance_to_the_next_conduction_band_eV": 1.36, "hole_mass_mₑ": 5.5, "hole_masses_by_direction_mₑ": {"normal to the ab plane": 4.1, "along a": 5.6, "along b": 8.4}, "hole_density_of_states_mass_mₑ": 14, "effective_density_of_valence_states_at_300_K_per_cm3": 1.3e+21, "valence_top_at": "Γ", "distance_to_the_next_valence_band_eV": 0.0}, "ground_state": {"method": "r²SCAN", "program": "dft", "energy_above_hull_meV_per_atom": 6, "magnetic_order": "none"}, "notes_on_the_results": {"notes": ["Two bands meet at the valence top, to within 5 meV.", "The remaining notes are on the crystal's structure and ground state.", "The crystal lies 6 meV per atom above another structure of this formula, one from OQMD in space group Pc."]}, "run_times": {"this_property": ["r²SCAN single point with band energies, 5 runs (32 atoms, 36 k-points): from 11 s (bands at 58 k-points) to 28 s (bands at 320 k-points) on 16 vCPUs (AMD EPYC), summing to 1.8 min.", "r²SCAN single point with band energies (32 atoms, 36 k-points, bands at 5 k-points): 15 s on 4 vCPUs (AMD EPYC).", "BoltzTraP2, band interpolation and Boltzmann transport (32 atoms, 9 bands, 575 irreducible k-points): 30 s on 4 vCPUs (AMD EPYC).", "Together these used 31 vCPU-minutes."]}}